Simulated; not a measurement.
{"formula": "AgInO2", "space_group": "R-3m", "property": "the gap and the moments in a hybrid functional", "method": {"name": "a hybrid functional, starting from the crystal as relaxed in r²SCAN", "program": "dft", "settings": {"hybrid": "r2SCAN0"}, "run_in": "r²SCAN0", "as_run": ["The DFT code calculated the crystal as relaxed in r²SCAN, with no atom moved, in r²SCAN0, which has 25% exact exchange at every range, with the rest of exchange and correlation from r²SCAN."], "in_general": "Bands and any moments are made self-consistent in the hybrid from the ground state's magnetic order, with atoms held and without spin–orbit coupling. The less a crystal screens, the more exact exchange it needs. In our tests against 125 nonmagnetic solids' measured gaps, HSE06 was mostly nearer where PBE0 gave under 5 eV, which averaged 0.5 too wide. PBE0 was nearer above. Beyond 6.5 eV both fell short. The DFT code gives the levels and the moments, and our own scripts find the band edges among them."}, "notes": ["The DFT code calculated the crystal as relaxed in r²SCAN, with no atom moved, in r²SCAN0, which has 25% exact exchange at every range, with the rest of exchange and correlation from r²SCAN."], "structure": {"cell": {"a": 3.284, "c": 18.951}, "sites": [["Ag", "3a", 0, 0, 0], ["In", "3b", 0, 0, 0.5], ["O", "6c", 0, 0, 0.11]], "relaxed_in": "r²SCAN", "starting_structure": "a measured one from the Crystallography Open Database"}, "values": {"band_gap_by_r²SCAN0_in_eV": 2.63}, "notes_on_the_results": {"notes": ["Band gap (r²SCAN0): 2.63 eV, indirect, from a point near k = (0.16, 0.42, 1) to Γ. The least direct gap is 3.57 eV, at Γ. r²SCAN's own gap is 0.73 eV, and its least direct gap is 1.51 eV. Here k is in the reciprocal axes of the conventional cell."]}, "run_times": {"this_calculation": ["r²SCAN0 single point (4 atoms, 256 k-points): 12 s on 16 vCPUs (Intel Xeon).", "r²SCAN0 single point with band energies (4 atoms, 256 k-points, bands at 3 k-points): 14 s on 16 vCPUs (Intel Xeon).", "Together these used 6.9 vCPU-minutes."]}}